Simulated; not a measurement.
{"formula": "MgZnSe2", "space_group": "R3m", "property": "point defect", "of": {"defect": "Mg on Zn's site"}, "method": {"name": "HSE06 supercell at one k-point, with the atoms held where r²SCAN+rVV10 left them after a search in PBEsol, and corrected for its size", "program": "VASP 6.6.1, with our DFT code for the band gap and the permittivities, and pydefect 0.10.1 for the correction"}, "notes": ["Charges from +2 to −2 were calculated, in a supercell of 48 atoms whose images lie 10.8 Å apart. There, at one mean-value k-point, away from Γ, VASP relaxed 16 defect structures with PBEsol, and then, with r²SCAN+rVV10, the best at each charge that the defect held. A relaxation stops, often at its first step in the second functional, once it is predicted to gain under 4 meV more in the first or 8 meV in the second, and that gain is counted. One that runs out of steps may have up to 50 meV left. The size correction (after Kumagai and Oba) uses a static permittivity of 7.7 to 8.2 by axis.", "VASP then ran HSE06 on one of the defect's structures and on the perfect cell, with the atoms held. Those are the states that were stable in r²SCAN or might become so, and the hybrid hasn't tested any other charge. The valence-band top is the perfect cell's highest level, moved by r²SCAN's step from its k-point to the true top, and the gap of 2.8 eV is HSE06's by our DFT code.", "An electron that might trap itself beside it wasn't sought. Only the nearest neighbours are listed, so longer bonds may be left out.", "The remaining notes are on the crystal's structure and ground state.", "The gap in r²SCAN+rVV10 is typically 20 to 30% too narrow, by our tests."], "caution": "Some of these results are doubtful; see the notes after them.", "values": {"host_band_gap_eV": 2.77, "stable_charges": [0], "transition_levels": []}, "structure": {"cell": {"a": 4.084, "c": 20.106}, "sites": [["Mg", "3a", 0, 0, 0], ["Zn", "3a", 0, 0, 0.5001], ["Se", "3a", 0, 0, 0.1279], ["Se", "3a", 0, 0, 0.6216]], "relaxed_in": "r²SCAN+rVV10", "starting_structure": "a calculated one from the Alexandria database"}, "ground_state": {"method": "r²SCAN+rVV10", "program": "our DFT code", "energy_above_hull_meV_per_atom": 32, "magnetic_order": "none"}, "notes_on_the_results": {"notes": ["The defect is neutral at every Fermi level, with no level found in the gap. No positive state was found to be stable in the gap. No negative state was found to be stable in the gap.", "Counting from the valence-band top, the study from r²SCAN+rVV10's energies, in the same gap, has no level in the gap.", "At a charge of 0, it has 4 Se at 2.54 to 2.58 Å, where Zn had 4 Se at 2.44 to 2.48 Å.", "HSE06 often makes so wide a gap too narrow, by a few tenths of an eV or, in the widest, by over 2 eV, so levels may lie further from one edge or both than is given, and one just inside the true gap may be missed.", "The remaining notes are on the crystal's structure and ground state.", "Another structure of this formula, one from Alexandria in space group Pna2_1, lies 8 meV per atom below the crystal."], "on_the_method": {"known_error": "This sort of defect wasn't checked systematically, but donors' levels deeper than 0.1 eV were 0.3 eV from measured ones on average, and anion vacancies' 0.5 eV."}}, "run_times": {"this_property": ["Our DFT code, r²SCAN single point, 2 runs (4 atoms): 5 s (108 k-points) and 8 s (500 k-points) on 4 vCPUs (AMD EPYC).", "Our DFT code, r²SCAN single point with band energies, 2 runs (4 atoms, 108 k-points): 4 s (bands at 3 k-points) and 6 s (bands at 68 k-points) on 4 vCPUs (AMD EPYC).", "Our DFT code, HSE06 single point (4 atoms, 108 k-points): 12 s on 16 vCPUs (AMD EPYC).", "Our DFT code, r²SCAN single point with band energies (4 atoms, 196 k-points, bands at 4 k-points): 4 s on 4 vCPUs (AMD EPYC).", "Our DFT code, r²SCAN DFPT Γ-point phonons, permittivity and Born charges with their ground state (4 atoms, 196 k-points, further k-points of its own for the field's response): 30 s on 4 vCPUs (AMD EPYC).", "pydefect, finite-size charge corrections, 16 runs: 2 to 3 s each on 4 vCPUs (AMD EPYC), summing to 36 s.", "Its runs, timed or not, include those on the perfect crystal, and the semilocal search for the defect's structures."]}}